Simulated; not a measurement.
{"formula": "CaTiSiO5", "space_group": "C2/c", "property": "point defect", "of": {"defect": "N on O's site", "site": ["O", "8f", 0.1013, 0.2125, 0.6169]}, "method": {"name": "r²SCAN supercell at one k-point, searched from several starting structures in PBEsol, corrected for its size, and set against HSE06's band edges", "program": "VASP 6.6.1, with our DFT code for the band edges and the permittivity, and pydefect 0.10.1 for the correction", "known_error": "Twenty-four acceptors' levels were 0.26 eV from measured ones on average, and mostly too deep; formation energies were 0.5 eV off for Schottky and Frenkel pairs, nearly all in halides, and a like calculation of neutral oxygen vacancies was 0.8 eV off."}, "notes": ["No charge more positive than +3 was calculated, though it may reach one, so a level may be missing, and the formation energy too high. Only the nearest neighbours are listed, so longer bonds may be left out. In such a compound of Ti, HSE06's gap may be too wide as well as too narrow, and the levels' depths err with it. The edges' error also passes into the formation energies of charged states, and of those with a shallow or localised carrier.", "The remaining notes are on the crystal's structure and ground state.", "A measured crystal that otherwise matches it is reported with a distortion to a lower symmetry, which the calculated one lacks.", "In a wide-gap oxide of Ti, V, Nb, Ta, Mo or W, the gap in r²SCAN is typically 0 to 15% below the measured edge of absorption, by our tests."], "structure": {"cell": {"a": 6.574, "b": 8.697, "c": 7.038, "beta": 113.81}, "sites": [["Ca", "4e", 0, 0.3296, 0.25], ["Ti", "4a", 0, 0, 0], ["Si", "4e", 0, 0.681, 0.25], ["O", "4e", 0, 0.0702, 0.25], ["O", "8f", 0.1013, 0.2125, 0.6169], ["O", "8f", 0.1853, 0.4352, 0.9102]], "relaxed_in": "r²SCAN", "starting_structure": "a calculated one from the Materials Project"}, "values": {"host_band_gap_eV": 4.69, "stable_charges": [3, 2, -1], "further_charges_may_be_stable": true, "transition_levels": [{"charges": "+3/+2", "above_valence_band_eV": 1.17, "below_conduction_band_eV": 3.52}, {"charges": "+2/-1", "above_valence_band_eV": 2.04, "below_conduction_band_eV": 2.65}], "formation_energy_with_fermi_level_at_valence_band_top_eV": {"+3": -2.67, "+2": -1.5, "+1": 0.55, "0": 2.62, "-1": 4.61}, "formation_energy_with_fermi_level_in_mid_gap_eV": 2.27, "growth_for_these_energies": {"favours_the_defect": "most", "chemical_potentials_from_elements_at_0_K_eV": {"N": -1.03, "O": -3.67}, "in_equilibrium_with": ["N₂ gas at 1000 K and 1 bar", "solid CaSiO₃ from the Materials Project", "solid TiN from the Materials Project"]}, "unpaired_electrons": {"+3": 0, "+2": 1, "-1": 0}, "capture_of_a_carrier": {"charge_before": 0, "captures": "electron", "zero_phonon_line_eV": 2.7, "relaxation_energy_eV": 1.55, "mean_phonon_energy_meV": 65, "huang_rhys_factor": 24.0, "classical_barrier_to_nonradiative_capture_eV": 0.21, "emission_peak_if_radiative_eV": 1.14, "emission_width_at_300_K_eV": 0.81}}, "ground_state": {"method": "r²SCAN", "program": "our DFT code", "energy_above_hull_meV_per_atom": 0, "magnetic_order": "none"}, "notes_on_the_results": {"notes": ["Charges from +3 to −1 were calculated, in a supercell of 80 atoms whose images lie 9.9 Å apart. There, at one mean-value k-point, away from Γ, VASP relaxed 17 defect structures with PBEsol, and then, with r²SCAN, the best at each charge that the defect held. A relaxation stops, often at its first step in the second functional, once it is predicted to gain under 4 meV more in the first or 8 meV in the second, and that gain is counted. One that runs out of steps may have up to 50 meV left. The size correction (after Kumagai and Oba) uses a static permittivity of 13 to 191 by axis. Of three sites it is on the one that is lowest at a charge of −1, by 0.09 and 0.40 eV in PBEsol. Its other charges were started only there, and on another site its levels may differ.", "Aligned by the mean electrostatic potential, HSE06's valence-band top lies 0.75 eV below r²SCAN's, and its conduction-band bottom 0.48 eV above r²SCAN's, whose gap is 3.46 eV with the supercell's settings. Unless it is said below, a deep level stays put while those edges move, so its depth changes by that edge's shift.", "The level (+2/−1) takes more than one electron at once, but there the charge +1 lies 0.01 eV higher and 0 lies 0.05 eV higher, so near that a negative U isn't shown.", "At a charge of −1, it has 1 Si at 1.67 Å, 1 Ti at 1.84 Å and 2 Ca at 2.42 to 2.50 Å, where O had 1 Si at 1.64 Å, 1 Ti at 2.02 Å and 2 Ca at 2.43 to 2.60 Å. At a charge of +2, with one unpaired electron and 89% of the atoms' spin on one N and one O, it has 1 O at 1.34 Å, 1 Si at 1.82 Å and 1 Ti at 2.09 Å, where O had 1 Si at 1.64 Å, 1 Ti at 2.02 Å and 1 Ca at 2.43 Å (of which 1 Ca is now 2.70 Å away), and lies 0.7 Å off the site, and one O atom has moved 0.9 Å towards the defect's site. At a charge of +3, it has 1 O at 1.25 Å, where O had 1 Si at 1.64 Å, 1 Ti at 2.02 Å and 1 Ca at 2.43 Å (of which 1 Ca is now 2.67 Å away, 1 Ti is now 2.88 Å away and 1 Si is now 1.85 Å away), and lies 0.7 Å off the site, and one O atom has moved 1.2 Å towards the defect's site.", "At a charge of 0 the defect can capture an electron from the conduction-band bottom, which frees 2.70 eV. The atoms then move, by 2.8 amu^½ Å in mass-weighted distance, and give 1.55 eV to phonons, so the emission peaks at 1.14 eV. Of that relaxation, 0.44 eV is the correction for the cell's size, mostly for the ions' polarisation beyond it. The motion and its forces are only those within the cell. By the forces that set off that motion, the phonons' mean energy is 65 meV, and so the Huang–Rhys factor is 24. That makes the band 0.75 eV wide at half its height in the cold, and 0.81 eV at 300 K. The two states' parabolas cross 0.21 eV up, which is the classical barrier to capture without light. Any error in HSE06's gap passes into these energies. This capture is at the level (0/−1), 1.99 eV above the valence-band top and 2.70 eV below the conduction-band bottom. That isn't among the levels above, since the state at a charge of 0 misses being stable by 0.05 eV where it comes nearest. In that state, with one unpaired electron and 72% of the atoms' spin on one N, it has 1 Si at 1.72 Å, 1 Ti at 2.00 Å and 1 Ca at 2.44 Å, where O had 1 Si at 1.64 Å, 1 Ti at 2.02 Å and 1 Ca at 2.43 Å. Stiff modes rule the phonons' mean energy, so the Huang–Rhys factor is a lower bound. The electron is taken from its band's edge, though by this method it first traps itself in this crystal, by 0.60 eV, which would lower the zero-phonon line by as much. In our tests in GaN, this method's emission peaks were 0.15 to 0.9 eV too low.", "N₂ and O₂ are taken as no richer than at 1000 K and 1 bar, and all else is at 0 K. With the Fermi level less than 0.89 eV above the valence-band top, or less than 0.07 eV below the conduction-band bottom, its energy is below zero, so it would form until it had pushed the Fermi level back."]}, "run_times": {"this_property": ["Our DFT code, r²SCAN single point (16 atoms, 48 k-points): 8 s on 4 vCPUs (AMD EPYC).", "Our DFT code, HSE06 single point with band energies (16 atoms, 30 k-points, bands at 5 k-points): 61 s on 16 vCPUs (AMD EPYC).", "Our DFT code, r²SCAN single point with band energies (16 atoms, 120 k-points, bands at 4 k-points): 12 s on 4 vCPUs (AMD EPYC).", "Our DFT code, r²SCAN DFPT Γ-point phonons, permittivity and Born charges with their ground state (16 atoms, 48 k-points, further k-points of its own for the field's response): 27 s on 16 vCPUs (AMD EPYC).", "Our DFT code, r²SCAN DFPT Γ-point phonons with their ground state (16 atoms, 245 k-points): 56 s on 16 vCPUs (AMD EPYC).", "pydefect, finite-size charge corrections, 20 runs: 2 to 5 s each on 4 vCPUs (AMD EPYC), summing to 77 s.", "Its runs, timed or not, include those on the perfect crystal, and any on an element, but not those behind its hull of competing phases."]}}